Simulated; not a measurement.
{"formula": "TbCrO4", "space_group": "I4_1/amd", "property": "surface energy and work function", "of": {"face": "(1 1 0)", "termination": "2 O, with TbCr at 0.96 Å beneath it as cut", "pattern": "2 of 2 that end so"}, "method": {"name": "r²SCAN on a slab", "program": "our DFT code", "known_error": "In our r²SCAN tests on four faces of Fe and Ni, work functions were 0.25 to 1.0 eV too low, and Fe's mean surface energy matched measurement; other magnets' are untested."}, "notes": ["The slab was started in the crystal's magnetic order, and no other was tried at the face.", "The surface stress is rough: in our test on one face of a metal, it went from 0.8 to 1.9 N/m with the mesh and the thickness.", "The moments are sizes, for each element's outermost atoms, however deep those lie. Each is within a sphere whose radius is about 0.4 of its atom's shortest bond, so a change in that bond at the face changes the value by that alone.", "The cut breaks 12.6 Tb–O (2.32 Å) bonds per nm², for the two new faces together.", "The slab's atoms weren't shaken in DFT, so any distortion that orders the orbitals at the face may have been missed. In our tests with a U on six faces whose ions have a choice of orbitals, shaking lowered two surface energies, by 12 and 23%.", "The slab is bare and stoichiometric. A learned potential (PET-OMat) chose its cut and starting positions, from which r²SCAN relaxed it. A reconstruction may have been missed, and no other thickness was tried.", "The remaining notes are on the crystal's structure and ground state.", "Tb is calculated as trivalent, with its 4f electrons held in the core, so their moment and levels are left out. Its PAW file is pslibrary's, regenerated with an added f projector that was set by agreement with VASP.", "Without a U, r²SCAN can turn an insulating oxide or halide with moments into a metal.", "r²SCAN can give a metal moments that are too large, or that the real one lacks, and can choose the wrong order."], "caution": "Some of these results are doubtful; see the notes after them.", "values": {"surface_energy_J_per_m2": 0.81, "work_function_eV": 4.97, "tensile_surface_stress_averaged_over_directions_N_per_m": 1.4, "outer_atoms_move_out_from_slab_middle_A": {"O": 0.04}, "moment_within_spheres_of_topmost_atoms_μB": {"Cr": 0.39}, "their_moment_within_spheres_in_the_crystal_μB": {"Cr": 0.77}}, "structure": {"origin_choice": 2, "cell": {"a": 7.136, "c": 6.251}, "sites": [["Tb", "4a", 0, 0.75, 0.125], ["Cr", "4b", 0, 0.25, 0.375], ["O", "16h", 0, 0.0682, 0.201]], "relaxed_in": "r²SCAN", "starting_structure": "a measured one from the Crystallography Open Database", "slab": {"atoms": 48, "thickness_A": 20.0, "surface_cell": {"a": 5.98, "b": 5.98, "gamma": 63.1}}}, "ground_state": {"method": "r²SCAN", "program": "our DFT code", "energy_above_hull_meV_per_atom": 0, "magnetic_order_without_4f_moments": "ferromagnetic", "kind_of_order_is_decided_in_this_method": false}, "notes_on_the_results": {"notes": ["In r²SCAN+U (U = 1 eV on Cr) the crystal has a gap of 0.39 eV. Here it's relaxed and cut without the U, which our slabs keep only for closed shells, or for magnets with a clear gap. The slab's d or f electrons may still have settled in other orbitals than the crystal's, which isn't checked directly.", "Another cut of this face gives 0.81 J/m².", "The remaining notes are on the crystal's structure and ground state.", "The magnetic order is undecided, since the lowest states are too close to rank with confidence.", "A distortion to a lower symmetry strains the crystal by up to 1.0% and shifts atoms by up to 0.07 Å, which is averaged out in the structure that is given."]}, "run_times": {"this_property": ["The learned potential PET-OMat, first guess at the structure, which DFT may not use (24 atoms): 7 s on 4 vCPUs (AMD EPYC).", "The learned potential PET-OMat, screening and relaxations of candidate slabs, 4 runs: from 1.9 min (at most 96 atoms, 1 face) to 9.9 min (at most 96 atoms, 9 faces) on 16 vCPUs (AMD EPYC), summing to 25 min.", "Our DFT code, r²SCAN relaxation in a fixed cell, 4 runs (spin-polarised, cell with vacuum): from 2.7 min (48 atoms, 49 k-points, 10 steps) to 7.4 min (72 atoms, 28 k-points, 9 steps) on 16 vCPUs (AMD EPYC), summing to 19 min.", "Our DFT code, r²SCAN single point, 7 runs (spin-polarised): from 84 s (24 atoms, 700 k-points) to 5.3 min (72 atoms, 50 k-points, cell with vacuum) on 16 vCPUs (AMD EPYC), summing to 19 min.", "Together these used 17 vCPU-hours.", "These runs were for 4 cuts of its faces together."]}}